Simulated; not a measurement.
{"formula": "K2MnCrCl6", "space_group": "I4/m", "property": "relaxed structure and formation energy", "method": {"name": "r²SCAN+U+rVV10 (U = 1.7 eV on Mn and 1 eV on Cr)", "program": "dft", "known_error": "On oxides and halides with a U in our tests, it missed measured formation enthalpies by 0.03 eV per atom and volumes by 2% on average. Its competing phases and elements may have used any of our builds. Put on one zero, their energies agreed within 0.13 meV per atom in nine of ten, but about one magnetic run in fifty ended in another state."}, "notes": ["A learned potential took the relaxation's first steps, and DFT finished it. No distortion of lower symmetry was looked for, except any that an order of spins or orbitals brings, so the crystal may be unstable against one.", "The hull is built from a list of measured and predicted phases of these elements, in the same method. Most of those were relaxed by a learned potential and then loosely by DFT, which in a few left the potential's cell as it was.", "The energies of the metals with a U, and of O₂, F₂ and Cl₂, each have a shift that is fitted to measured formation enthalpies.", "A label such as Cl1 counts that element's sites, in the structure's order.", "The formation energy is relative to bcc K, Mn's fitted energy, Cr's fitted energy and Cl₂'s fitted energy.", "Our list of phases has no other structure of this formula, so none was compared.", "Its gap is called direct or indirect in the zone of the magnetic cell, which is twice as large as the crystal's primitive cell and folds its bands.", "In our tests on five chlorides and bromides, the gap in r²SCAN with a U was up to 1.5 eV too narrow.", "r²SCAN+U+rVV10 can choose the wrong magnetic order, or give one to a crystal that really has none."], "caution": "Some of these results are doubtful; see the notes after them.", "values": {"formation_energy_eV_per_atom": -1.814, "energy_above_hull_meV_per_atom": 19, "band_gap_eV": 1.53, "gap_is_direct": false, "least_direct_gap_eV": 1.56, "density_g_per_cm3": 2.72, "volume_Å3_per_atom": 24.28, "magnetic_order": "antiferromagnetic", "kind_of_order_is_decided_in_this_method": true, "net_moment_μB_per_formula_unit": 0.0, "dimensions_of_bonding": 3, "is_polar": false, "nearest_neighbours_Å": {"Cr–Cl": 2.4, "Mn–Cl": 2.49, "K–Cl": 3.2}, "neighbours": {"K": "8 Cl (4 at 3.20 and 4 at 3.39 Å) [4 more Cl at 3.99 Å]", "Mn": "6 Cl (2 at 2.49 and 4 at 2.54 Å) [MnCl₆ octahedron]", "Cr": "6 Cl (4 at 2.40 and 2 at 2.79 Å) [CrCl₆ octahedron, uneven bonds]", "Cl1": "1 Mn at 2.49 Å, 1 Cr at 2.79 Å (Mn–Cl–Cr 180°) and 4 K at 3.39 Å", "Cl2": "1 Cr at 2.40 Å, 1 Mn at 2.54 Å (Cr–Cl–Mn 152°) and 2 K at 3.20 Å"}, "lowest_mixture_of_other_formulas": [{"formula": "KCrCl3", "space_group": "P2_1/c", "share_of_atoms": 0.5, "formation_energy_eV_per_atom": -1.746, "structure_is_from": "our own calculations"}, {"formula": "KMnCl3", "space_group": "Pnma", "share_of_atoms": 0.5, "formation_energy_eV_per_atom": -1.919, "structure_is_from": "the Materials Project"}], "energy_above_that_mixture_meV_per_atom": 19}, "structure": {"cell": {"a": 6.779, "c": 10.567}, "sites": [["K", "4d", 0, 0.5, 0.25], ["Mn", "2a", 0, 0, 0], ["Cr", "2b", 0, 0, 0.5], ["Cl", "4e", 0, 0, 0.2355], ["Cl", "8h", 0.1956, 0.3198, 0]], "relaxed_in": "r²SCAN+U+rVV10 (U = 1.7 eV on Mn and 1 eV on Cr)", "before_relaxation": {"source": "a calculated one from the Alexandria database", "space_group": "I4/m", "cell": {"a": 6.884, "c": 10.722}, "sites": [["K", "4d", 0, 0.5, 0.25], ["Mn", "2a", 0, 0, 0], ["Cr", "2b", 0, 0, 0.5], ["Cl", "4e", 0, 0, 0.2277], ["Cl", "8h", 0.204, 0.3157, 0]]}}, "notes_on_the_results": {"notes": ["Through its 6 Cl, Mn shares corners with 6 Cr. Through its 6 Cl, Cr shares corners with 6 Mn. That count leaves out K.", "Occupations of the d shells' natural orbitals, out of 1 for each spin, with U = 1 eV on Cr and 1.7 eV on Mn: Mn, majority 1.00 × 3, 0.99 × 2 and minority 0.11, 0.08, 0.03 × 2, 0.02; Cr, majority 0.99 × 3, 0.97, 0.28 and minority 0.16, 0.08, 0.05, 0.04 × 2.", "The electrons with a U may settle in several states, and this is the lowest that a search found in this cell."]}, "run_times": {"relaxation_and_ground_state": ["The learned potential PET-OMat, first guess at the structure, which DFT may not use (10 atoms): 7 s on 4 vCPUs (AMD EPYC).", "r²SCAN+U+rVV10 single point, 6 runs (spin-polarised): from 17 s (10 atoms, 4×4×4 k-mesh, light settings) to 30 s (20 atoms, 18 k-points, light settings) on 4 vCPUs (Intel Xeon), summing to 2.3 min.", "r²SCAN+U+rVV10 single point, 7 runs (spin-polarised): from 4 s (20 atoms, 32 k-points, light settings) to 19 s (20 atoms, 100 k-points) on 16 vCPUs, summing to 72 s.", "r²SCAN+U+rVV10 search for the lowest filling of the orbitals, 2 runs (spin-polarised, light settings): 36 s (10 atoms, 16 k-points) and 38 s (20 atoms, 8 k-points) on 4 vCPUs (Intel Xeon).", "r²SCAN+U+rVV10 relaxation (10 atoms, 4×4×4 k-mesh, spin-polarised, 5 steps): 10 s on 16 vCPUs (AMD EPYC).", "r²SCAN+U+rVV10 single point with band energies, 3 runs (20 atoms, 100 k-points, spin-polarised): from 8 s (bands at 10 k-points) to 39 s (bands at 38 k-points) on 16 vCPUs, summing to 57 s.", "Together these used 52 vCPU-minutes."]}}